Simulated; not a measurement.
{"formula": "Sc4Co2Au", "space_group": "R-3m", "property": "Bader charges", "method": {"name": "r²SCAN, with Bader's analysis of the density", "program": "our DFT code", "known_error": "In our tests on over 100 crystals, our DFT code's and VASP's mean charges of an element differed by 0.01 e in the median, and by about 0.3 e at most, in perchlorates, where our DFT code's match a calculation with all the electrons."}, "notes": ["Sites are numbered by element in the order of the structure's list, and are given only where an element's atoms differ by 0.05 e or more.", "A Bader charge is not an oxidation state: in a salt it's usually smaller, and in an alloy it also counts how the atoms share the space.", "Our own script averages the atoms' charges, and gives any maximum of the density on a bond between two like atoms of a non-metal or metalloid to those atoms.", "Electrons between the atoms, as in an electride, count as an atom's unless the density has a maximum there.", "The values leave out spin–orbit coupling.", "The remaining notes are on the crystal's structure and ground state.", "r²SCAN puts the magnetic metals Cr, Fe and Co too low in energy beside many of their compounds, so one that has been made can seem unstable, most of all where that element is among its competing phases.", "r²SCAN can give a metal moments that are too large, or that the real one lacks, and can choose the wrong order."], "caution": "The crystal's structure or ground state is in some doubt; see the notes after the results.", "values": {"mean_charges_e": {"Sc": 1.41, "Co": -1.85, "Au": -1.94}, "charges_of_unlike_sites_e": {"Sc1": 1.33, "Sc2": 1.48}, "mean_basin_volumes_Å3": {"Sc": 12.3, "Co": 26.0, "Au": 26.6}}, "structure": {"cell": {"a": 4.518, "c": 21.713}, "sites": [["Sc", "6c", 0, 0, 0.1315], ["Sc", "6c", 0, 0, 0.3838], ["Co", "6c", 0, 0, 0.2539], ["Au", "3a", 0, 0, 0]], "relaxed_in": "r²SCAN", "starting_structure": "a guess, made by putting other elements into a known structure and scaling its cell"}, "ground_state": {"method": "r²SCAN", "program": "our DFT code", "energy_above_hull_meV_per_atom": 156, "magnetic_order": "antiferromagnetic"}, "notes_on_the_results": {"notes": ["The remaining notes are on the crystal's structure and ground state.", "In its magnetic order, a distortion strains the crystal by up to 0.4% and shifts atoms by up to 0.02 Å, which is averaged out in the structure that is given."]}, "run_times": {"this_property": ["Our DFT code, r²SCAN single point with Bader charges, 2 runs (14 atoms, 432 k-points, spin-polarised): 41 to 59 s each on 16 vCPUs (AMD EPYC)."]}}